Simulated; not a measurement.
{"formula": "W2CoIr9", "space_group": "P4/mmm", "property": "altermagnetism and spin splitting", "method": {"name": "r²SCAN", "program": "dft", "known_error": "Its classing of a given order agreed with a second analysis for all 137 antiferromagnets in our tests, so it is as sure as the calculated order and structure."}, "notes": ["In the calculated order, spins are opposed in half of the Co–Co pairs at 3.85 Å and in all at 5.45 Å. The real crystal's pattern can be another.", "The values leave out spin–orbit coupling.", "The remaining notes are on the crystal's structure and ground state.", "r²SCAN puts the magnetic metals Cr, Fe and Co too low in energy beside many of their compounds, so one that has been made can seem unstable, most of all where that element is among its competing phases.", "r²SCAN can give a metal moments that are too large, or that the real one lacks, and can choose the wrong order."], "structure": {"cell": {"a": 3.853, "c": 11.514}, "sites": [["W", "2g", 0, 0, 0.3258], ["Co", "1a", 0, 0, 0], ["Ir", "1c", 0.5, 0.5, 0], ["Ir", "2e", 0, 0.5, 0.5], ["Ir", "2h", 0.5, 0.5, 0.3338], ["Ir", "4i", 0, 0.5, 0.1679]], "relaxed_in": "r²SCAN", "starting_structure": "a calculated one from the Alexandria database"}, "values": {"is_altermagnet": false, "largest_spin_moment_within_a_sphere_μB": 2.2}, "ground_state": {"method": "r²SCAN", "program": "dft", "energy_above_hull_meV_per_atom": 12, "magnetic_order": "antiferromagnetic"}, "notes_on_the_results": {"notes": ["It isn't an altermagnet, since a translation takes one spin's atoms to the other's, which makes the two spins' bands the same at every k-point. None of the orders that were searched is one."]}}